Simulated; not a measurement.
{"fragment": "SiH3SiH2", "formula": "Si2H5", "face": "Mo₃Si(110)", "about": "Part of a network of reactions for the thermal atomic layer deposition of Mo3Si on itself. The slab was cut from the crystal at rev-vdW-DF2's lattice (a = 4.891 Å), and is 6.7 Å thick, with its lowest 44% of atoms held and Si outermost. In rev-vdW-DF2 it had the lowest surface energy of 15 endings of 5 low-index faces that aren't polar, each in its smallest cell, at chemical potentials midway between those of the film's equilibria with its two neighbouring solids. In rev-vdW-DF2's tests of this slab with Cl, CO and an adatom, a finer k-mesh than the energies' moved an energy of adsorption by up to 0.008 eV (0.5%), a wider cell (where the site was the same) by 0.005 eV (0.3%), and more held layers by 0.05 eV (3.1%), where the percentages are of those energies' mean size.", "method": "Plane-wave PAW DFT. rev-vdW-DF2 made the structures and vibrations, from starts that learned potentials proposed, and r²SCAN+rVV10, optB88-vdW and RPBE are single points on those structures. optB88-vdW is close kin to rev-vdW-DF2, so their agreement shows little, and RPBE has no dispersion, so it binds large fragments too weakly. A star marks what is adsorbed. Each fragment is alone in its cell on a clean face, where a film that grows is crowded and rough. Energies are electronic, with no zero-point energy unless they say so. The slab is Mo48Si24, with its lowest 32 atoms held, in a cell of 1.35 nm² by 22.5 Å, with a dipole correction. Its k-mesh is 2×2 shifted for structures and 3×3 shifted for energies, which are extrapolated from a Gaussian smearing of 0.2 eV. Each energy had a search for lower electronic states. rev-vdW-DF2's also tested for a magnet, and the other methods have spin only where it found one. Free molecules and solids were relaxed in rev-vdW-DF2 too, in cells and meshes of their own, and each method has one cutoff for them and the slab. Atoms count as bonded within 1.22 times the sum of their covalent radii plus 0.1 Å, and hollows of different stacking aren't told apart. Wavenumbers are with the slab held still, so by the reduced mass the stretch of a bond to one of its atoms is too low, by up to about half where that atom is much the lighter.", "search": "The learned potential PET-MAD relaxed 40 starts, which were made by docking it at random sites. It then tried 16 changes to the lowest. Another learned potential relaxed 96 more starts. DFT relaxed 2 of the proposed structures.", "known_errors": ["Against 9 binding energies of H, O and small molecules on Ru, Rh and Ir, derived from measurements, the mean absolute error was 0.33 eV (29% of the mean size) in rev-vdW-DF2, 0.49 (43%) in r²SCAN+rVV10, 0.33 (29%) in optB88-vdW and 0.29 (25%) in RPBE. In rev-vdW-DF2, all of them were too strong. RPBE's error is mostly that of NH₃ and two alkanes, which it binds too weakly or not at all. In rev-vdW-DF2, 7 differences between them of over 0.2 eV (0.61 on average) were 25% off, and 100% had the right sign. So rev-vdW-DF2 missed our pass mark (0.2 eV and 25%, with differences under 50% off and 85% right in sign). Trends between faces are barely tested. No measured case had a halogen, a precursor or a large ligand, or was on Mo or a compound.", "A random 75 early fragments were searched again, about three times as hard and from another seed. In rev-vdW-DF2 that found a state over 0.1 eV lower (3% of a mean formation energy) in 6 of them, by at most 0.8 eV. The larger ones among them had had about 50 to 65 starts on PET-MAD, where later ones have 112."], "first_starts_that_became_something_else_on_PET-MAD": {"SiH2SiH2* + H*": 2}, "formation_energy_eV": {"reaction": "2 SiH4(g) → SiH3SiH2* + 1.5 H2(g)", "rev-vdW-DF2": -1.93, "r²SCAN+rVV10": -2.07, "optB88-vdW": -1.66, "RPBE": -1.08, "range": "0.99 eV, 59% of their mean size (0.41 eV without RPBE)", "signs": "agree"}, "in_rev-vdW-DF2": {"bonded": "Si to 2 Mo and 1 Si; H to 1 Mo (×2); Si to 2 Mo and 2 Si", "bonds_to_the_slab_Å": {"Si1–Si(s)": [2.31], "Si1–Mo(s)": [2.5, 2.59], "H2–Mo(s)": [1.83], "Si4–Mo(s)": [2.6, 2.65], "Si4–Si(s)": [2.76, 2.78], "H7–Mo(s)": [1.83]}, "own_bonds_Å": {"Si1–H2": 1.69, "Si1–H3": 1.49, "Si1–Si4": 2.71, "Si4–H5": 1.52, "Si4–H6": 1.5, "Si4–H7": 1.69}, "bader_charge_e": -0.42, "bader_charges_e": {"Si1": 0.97, "H2": -0.54, "H3": -0.6, "Si4": 1.56, "H5": -0.65, "H6": -0.63, "H7": -0.53}, "work_function_eV": {"clean": 4.7, "with_it": 4.57}, "d_band_centre_of_the_bonded_atoms_when_clean_eV": -0.28, "largest_move_of_a_slab_atom_Å": 0.19, "wavenumbers_cm-1": "139 177 183 254 285 346 460 480 516 547 610 634 707 924 1170 1185 1496 1515 1965 2067 2136", "poses_and_their_eV_above_it_on_the_structures_mesh": [["Si to 2 Mo and 1 Si; H to 1 Mo (×2); Si to 2 Mo and 2 Si", 0.0], ["Si to 2 Mo and 2 Si; H to 1 Mo; Si to 1 Mo and 1 Si; H to 1 Si", 0.49]], "structure_Å": "Si1 0.00 0.00 1.51; H2 -0.02 1.69 1.40; H3 -0.25 -0.01 2.98; Si4 2.43 -1.19 1.70; H5 2.39 0.07 2.55; H6 2.49 -2.29 2.73; H7 4.09 -1.22 1.39; Mo(s) 0.91 -1.32 -0.41; Mo(s) 0.08 1.73 -0.43; Si(s) -1.66 -0.55 0.00; Mo(s) 3.99 -1.09 -0.43; Si(s) 2.48 -3.34 -0.03; Si(s) 2.48 0.95 -0.07"}, "run_times": ["a search for a fragment's poses with the learned potential PET-MAD (79 atoms): 148 s on 16 vCPUs (AMD EPYC).", "relaxations with a learned potential, and not DFT (79 atoms): 14 s on one shared H100.", "rev-vdW-DF2 relaxation of a slab, 3 runs (72 to 79 atoms): 31 to 112 s each on 16 vCPUs (AMD EPYC).", "rev-vdW-DF2 single point on a slab, with a search for lower electronic states, 3 runs (72 to 79 atoms): 19 to 259 s each on 16 vCPUs (AMD EPYC).", "r²SCAN+rVV10 single point on a slab, with a search for lower electronic states, 2 runs (72 to 79 atoms): 95 to 201 s each on 16 vCPUs (AMD EPYC).", "optB88-vdW single point on a slab, with a search for lower electronic states, 2 runs (72 to 79 atoms): 30 to 63 s each on 16 vCPUs (AMD EPYC).", "RPBE single point on a slab, with a search for lower electronic states, 2 runs (72 to 79 atoms): 35 to 39 s each on 16 vCPUs (AMD EPYC).", "rev-vdW-DF2 force constants of an adsorbate by finite differences in the DFT code, 2 runs (79 atoms): 232 to 281 s each on 16 vCPUs (AMD EPYC)."]}